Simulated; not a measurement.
{"series": "Knocking Si, kicked with any ligands of its own, off Si(111), with one H on each top Si atom, along the normal, after a modification (added HF)", "what_changes": "the coverage, and with it the site", "about": "These values are gathered from the members' own records, and the series may have further members that aren't given here. A pair of members is compared in the methods that have both. The methods disagree on it if two put it in opposite orders, each by more than any stated margin, and it's otherwise too close to tell if one is within that margin. Signs are counted likewise. A percentage is null where the mean size is within the margin. Agreement between methods doesn't show that they're right.", "quantities": [{"quantity": "the least kick that takes it off, in eV", "methods_and_checks": ["Molecular dynamics in r²SCAN in VASP, on few k-points, with each threshold found to within 3%. Where surfaces are compared, each has one site, chosen for its few bonds to the host, and beside a foreign atom if any is. It needn't be the easiest site. A group's atoms all get the same velocity, and the threshold for a recoil of just one of them could be quite different. A sample was searched again in other functionals. Three thresholds in r²SCAN were checked against electron-beam damage. A threshold's largest part is the energy to free an atom, which was checked by 24 elements' cohesive energies, without zero-point or spin–orbit terms. In r²SCAN those are a mean of 0.36 eV (6%) off, and the differences between elements 0.51 eV (25%), of which 94% have the right sign. The three thresholds meet the marks that were set beforehand, but those differences miss theirs, of 20%, so a comparison between elemental solids is rough."], "members": [{"member": "none: SiH from atom 45, with 3 bonds to Si", "r²SCAN": 8.51}, {"member": "1 in the cell, or 0.9 per nm²: SiF from atom 48, with 3 bonds to Si", "r²SCAN": 8.79}, {"member": "2 in the cell, or 1.7 per nm²: SiHF₂ from atom 59, with 1 bond to Si", "r²SCAN": 4.28}, {"member": "3 in the cell, or 2.6 per nm²: SiF₃ from atom 52, with 1 bond to Si", "r²SCAN": 5.32}, {"member": "4 in the cell, or 3.5 per nm²: SiF₃ from atom 58, with 1 bond to Si", "r²SCAN": 4.48}, {"member": "6 in the cell, or 5.2 per nm²: SiF₃ from atom 58, with 1 bond to Si", "note": "SiF₃(SiH₂) leaves. After a weaker kick it comes back while moving fast sideways, and might then bounce off.", "r²SCAN": 6.02}]}, {"quantity": "the frozen removal energy, in eV", "methods_and_checks": ["In VASP, on few k-points. The energy to take the kicked atoms far away with every atom frozen, theirs and the slab's, as single points on the r²SCAN structure. The slab and the free atoms are each neutral, and each the lowest that a few starting spins led to. The other methods start from r²SCAN's electronic states, and only rVV10 has long-range dispersion. Nothing relaxes, so it's more than a desorption energy. It can't be measured."], "members": [{"member": "none: SiH from atom 45, with 3 bonds to Si", "r²SCAN": 6.95, "r²SCAN+rVV10": 7.11, "PBEsol": 6.85, "RPBE": 6.1, "HSE06": 7.1}, {"member": "1 in the cell, or 0.9 per nm²: SiF from atom 48, with 3 bonds to Si", "r²SCAN": 6.59, "r²SCAN+rVV10": 6.74, "PBEsol": 6.4, "RPBE": 5.67, "HSE06": 6.72}, {"member": "2 in the cell, or 1.7 per nm²: SiHF₂ from atom 59, with 1 bond to Si", "r²SCAN": 2.98, "r²SCAN+rVV10": 3.15, "PBEsol": 3.06, "RPBE": 2.6, "HSE06": 2.96}, {"member": "3 in the cell, or 2.6 per nm²: SiF₃ from atom 52, with 1 bond to Si", "r²SCAN": 3.25, "r²SCAN+rVV10": 3.43, "PBEsol": 3.33, "RPBE": 2.88, "HSE06": 3.23}, {"member": "4 in the cell, or 3.5 per nm²: SiF₃ from atom 58, with 1 bond to Si", "r²SCAN": 3.17, "r²SCAN+rVV10": 3.36, "PBEsol": 3.24, "RPBE": 2.78, "HSE06": 3.15}, {"member": "6 in the cell, or 5.2 per nm²: SiF₃ from atom 58, with 1 bond to Si", "r²SCAN": 3.37, "r²SCAN+rVV10": 3.54, "PBEsol": 3.48, "RPBE": 3.0, "HSE06": 3.35}], "agreement": {"margin": 0.1, "all methods": {"on_each_member's_sign": {"agree": 6, "disagree": 0}, "on_each_pair's_order": {"agree": 14, "disagree": 0, "too_close_to_tell": 1}}, "r²SCAN+rVV10 against r²SCAN": {"on_each_member's_sign": {"agree": 6, "disagree": 0}, "on_each_pair's_order": {"agree": 14, "disagree": 0, "too_close_to_tell": 1}, "mean_difference": 0.17, "mean_absolute_difference_as_percent_of_the_mean_size": 3.9, "mean_absolute_difference_in_changes_between_members_as_percent_of_their_mean_size": 0.9}, "PBEsol against r²SCAN": {"on_each_member's_sign": {"agree": 6, "disagree": 0}, "on_each_pair's_order": {"agree": 14, "disagree": 0, "too_close_to_tell": 1}, "mean_difference": 0.00833, "mean_absolute_difference_as_percent_of_the_mean_size": 2.4, "mean_absolute_difference_in_changes_between_members_as_percent_of_their_mean_size": 6.8}, "RPBE against r²SCAN": {"on_each_member's_sign": {"agree": 6, "disagree": 0}, "on_each_pair's_order": {"agree": 14, "disagree": 0, "too_close_to_tell": 1}, "mean_difference": -0.547, "mean_absolute_difference_as_percent_of_the_mean_size": 12.5, "mean_absolute_difference_in_changes_between_members_as_percent_of_their_mean_size": 13.9}, "HSE06 against r²SCAN": {"on_each_member's_sign": {"agree": 6, "disagree": 0}, "on_each_pair's_order": {"agree": 14, "disagree": 0, "too_close_to_tell": 1}, "mean_difference": 0.0333, "mean_absolute_difference_as_percent_of_the_mean_size": 1.4, "mean_absolute_difference_in_changes_between_members_as_percent_of_their_mean_size": 4.3}}}]}